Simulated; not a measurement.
{"material": "amorphous Ti₀.₇Al₀.₃O₁.₃₅N₀.₃₄ on Si", "family": "amorphous insulators on silicon, germanium and other cubic channels", "design": {"channel": "Si", "host": "Ti", "guest": "Al", "share": 0.3, "nitrogen": 0.2}, "what": "one periodic stack of amorphous Ti₀.₇Al₀.₃O₁.₃₅N₀.₃₄ and Si(001), with two interfaces", "formula": "Al14Ti32N18O74Si88", "method": "A stack is periodic, with two abrupt interfaces on Si(001), and has no native oxide, interlayer, hydrogen or fixed charge. The insulator has just enough extra anions to take the electrons of the faces' cut bonds. The insulator was melted and quenched between the faces by the learned potential PET-MAD, with every mass set to 25 u, under restraints that keep the channel whole, its back bonds free of anions, the anions apart and the film unpolarised. Then r²SCAN relaxed it for up to about eight steps at one k-point, with the channel's inner planes held, and lined up the two sides by the potentials at their atoms. The insulator's edges are medians over 6 cells of the glass alone, which PET-MAD quenched and r²SCAN relaxed. They are from PBE0 with 1/ε∞ of exact exchange, in one snapshot of PET-MAD's zero-point and 300 K vibrations. The channel's edges are HSE06's at r²SCAN's lattice, with the valence edge raised as spin–orbit coupling raises r²SCAN's. The code is our DFT code, but for the channel's lattice and spin–orbit shift and the glass's ε∞, which are VASP's.", "check_against_measurements": {"summary": "This method failed its check, against internal photoemission from one group on 12 channels and photoemission from seven groups on silicon. Between channels, a change in the insulator's conduction edge over the channel's valence edge was 0.68 eV off (root mean square), where 0.5 was allowed and predicting no change gives 0.70. A change of insulator was 0.69 eV off for electrons, against 0.64, and 0.87 for holes, against 0.92. Without silica, both were about twice as far off as predicting no change. Against internal photoemission, the conduction edges of insulators other than silica lay 0.5 eV too low on silicon, on average, and 0.5 eV too high on germanium. Barriers for holes were 0.7 eV too high on average, and Al₂O₃'s and HfO₂'s on silicon 0.9 to 2.3 eV too high. Nine of the alloy channels weren't compared, SiGe among them. The channel's gap, which the barrier for electrons subtracts, is unchecked, as are the density, the permittivity and the bonds.", "properties": {}}, "caveats": ["The potential feels no long-range field, and it sets where the ions near the interface end up, and so the interface's dipole. Melting eight pairs again in r²SCAN moved their mean barriers by up to 0.7 eV, and the standard errors leave that out.", "A stack has a gap if r²SCAN gives it over 0.3 eV at its one k-point. The others are averaged in, and the mean is unsound if they are the majority.", "By our own rule, a cell is partly crystallised if its cations' strongest Bragg peak is over half a perfect crystal's. Glassy ones have 0.15 to 0.4 of it, and some lie between.", "The hybrid's gaps of these glasses can miss those of real films by about 2 eV either way. Silica's is 9.9 eV against a measured 8.9 (Afanas'ev and Stesmans, 2000)."], "against_photoemission": "This very pair wasn't compared. In the check's TiO₂ on Si, the barrier for holes is 1.13 eV above one group's measured value. Nitrogen moves the valence edge, and this design may miss by another amount.", "this_stack": {"electron_barrier_ev": null, "hole_barrier_ev": null, "r2scan_gap_at_one_k_point_ev": 0.137}, "mean_of_all_stacks": {"electron_barrier_ev": null, "hole_barrier_ev": null, "percent_with_a_gap": 0.0}, "partly_crystallised": false, "strongest_bragg_peak_of_the_cations": 0.155, "mean_atom_of_the_channel_faces": {"bonds_to_insulator_anions": 1.938, "bonds_to_insulator_cations": 0.125, "bonds_along_the_face": 0.0, "share_with_under_four_bonds": 0.062}, "largest_force_left_ev_angstrom": 0.046, "quench_ps": 13.8, "structure_from_learned_potential": {"lattice_angstrom": [[10.88, 0.0, 0.0], [0.0, 10.88, 0.0], [0.0, 0.0, 30.638]], "sites_fractional": [["Si", 0.0257, 0.024, 0.4426], ["Si", 0.2392, 0.2253, 0.4371], ["Si", 0.0301, 0.5067, 0.4466], ["Si", 0.2162, 0.7347, 0.443], ["Si", 0.5149, 0.0282, 0.4474], ["Si", 0.7171, 0.234, 0.4522], ["Si", 0.5054, 0.5335, 0.4439], ["Si", 0.7274, 0.7231, 0.4393], ["Si", 0.1282, 0.3723, 0.3975], ["Si", 0.3814, 0.119, 0.3958], ["Si", 0.1164, 0.8747, 0.3974], ["Si", 0.369, 0.6372, 0.3988], ["Si", 0.6175, 0.3774, 0.4039], ["Si", 0.868, 0.1314, 0.4052], ["Si", 0.6243, 0.882, 0.402], ["Si", 0.8754, 0.6102, 0.4011], ["Si", 0.9945, 0.2493, 0.3564], ["Si", 0.2494, 0.9957, 0.3542], ["Si", 0.9929, 0.7446, 0.3554], ["Si", 0.2524, 0.5019, 0.3548], ["Si", 0.5015, 0.2534, 0.3552], ["Si", 0.7525, 0.0024, 0.3572], ["Si", 0.5008, 0.7572, 0.3557], ["Si", 0.7468, 0.4927, 0.3563], ["Si", 0.125, 0.125, 0.3107], ["Si", 0.375, 0.375, 0.3107], ["Si", 0.125, 0.625, 0.3107], ["Si", 0.375, 0.875, 0.3107], ["Si", 0.625, 0.125, 0.3107], ["Si", 0.875, 0.375, 0.3107], ["Si", 0.625, 0.625, 0.3107], ["Si", 0.875, 0.875, 0.3107], ["Si", 0.0, 0.0, 0.2663], ["Si", 0.25, 0.25, 0.2663], ["Si", 0.0, 0.5, 0.2663], ["Si", 0.25, 0.75, 0.2663], ["Si", 0.5, 0.0, 0.2663], ["Si", 0.75, 0.25, 0.2663], ["Si", 0.5, 0.5, 0.2663], ["Si", 0.75, 0.75, 0.2663], ["Si", 0.125, 0.375, 0.2219], ["Si", 0.375, 0.125, 0.2219], ["Si", 0.125, 0.875, 0.2219], ["Si", 0.375, 0.625, 0.2219], ["Si", 0.625, 0.375, 0.2219], ["Si", 0.875, 0.125, 0.2219], ["Si", 0.625, 0.875, 0.2219], ["Si", 0.875, 0.625, 0.2219], ["Si", 0.0, 0.25, 0.1776], ["Si", 0.25, 0.0, 0.1776], ["Si", 0.0, 0.75, 0.1776], ["Si", 0.25, 0.5, 0.1776], ["Si", 0.5, 0.25, 0.1776], ["Si", 0.75, 0.0, 0.1776], ["Si", 0.5, 0.75, 0.1776], ["Si", 0.75, 0.5, 0.1776], ["Si", 0.125, 0.125, 0.1332], ["Si", 0.375, 0.375, 0.1332], ["Si", 0.125, 0.625, 0.1332], ["Si", 0.375, 0.875, 0.1332], ["Si", 0.625, 0.125, 0.1332], ["Si", 0.875, 0.375, 0.1332], ["Si", 0.625, 0.625, 0.1332], ["Si", 0.875, 0.875, 0.1332], ["Si", 0.9891, 0.0061, 0.0899], ["Si", 0.2524, 0.2513, 0.0882], ["Si", 0.9949, 0.5023, 0.0855], ["Si", 0.2525, 0.7506, 0.0921], ["Si", 0.5063, 0.9915, 0.0876], ["Si", 0.7483, 0.2532, 0.0875], ["Si", 0.4992, 0.4971, 0.0879], ["Si", 0.7516, 0.7501, 0.0844], ["Si", 0.1336, 0.3851, 0.0417], ["Si", 0.3759, 0.1163, 0.0474], ["Si", 0.1173, 0.8718, 0.0538], ["Si", 0.3765, 0.6327, 0.0463], ["Si", 0.6207, 0.3706, 0.0417], ["Si", 0.8585, 0.121, 0.0403], ["Si", 0.6333, 0.8793, 0.0359], ["Si", 0.8703, 0.6224, 0.0362], ["Si", 0.0317, 0.2165, 0.0133], ["Si", 0.2225, 0.0064, 0.0096], ["Si", 0.0256, 0.7467, 0.0017], ["Si", 0.2358, 0.5429, 0.9985], ["Si", 0.5141, 0.2165, 0.0013], ["Si", 0.7288, 0.0247, 0.9825], ["Si", 0.5155, 0.7289, 0.9975], ["Si", 0.7149, 0.5104, 0.9919], ["N", 0.5098, 0.5251, 0.7966], ["O", 0.8577, 0.8737, 0.6378], ["Al", 0.3315, 0.86, 0.9248], ["O", 0.1234, 0.6458, 0.7133], ["Ti", 0.5427, 0.7901, 0.5909], ["Al", 0.3027, 0.7016, 0.5917], ["O", 0.641, 0.1695, 0.6791], ["O", 0.4905, 0.7767, 0.8608], ["O", 0.7978, 0.7603, 0.4841], ["O", 0.0019, 0.0328, 0.7902], ["Al", 0.3641, 0.3813, 0.516], ["Ti", 0.9797, 0.3456, 0.7486], ["Ti", 0.7395, 0.7038, 0.5364], ["O", 0.6056, 0.8124, 0.539], ["O", 0.612, 0.62, 0.984], ["Ti", 0.4854, 0.1346, 0.9161], ["O", 0.594, 0.2122, 0.7697], ["Ti", 0.3237, 0.8184, 0.7787], ["Ti", 0.5601, 0.4928, 0.6825], ["Ti", 0.619, 0.2172, 0.5321], ["N", 0.3698, 0.0056, 0.8953], ["Ti", 0.993, 0.9786, 0.6512], ["O", 0.6453, 0.3302, 0.8553], ["Al", 0.0749, 0.8898, 0.7855], ["Al", 0.9663, 0.107, 0.7402], ["Ti", 0.3582, 0.4964, 0.767], ["O", 0.4245, 0.2655, 0.8787], ["Ti", 0.569, 0.0987, 0.6329], ["N", 0.579, 0.5568, 0.8777], ["N", 0.6996, 0.5392, 0.5483], ["N", 0.3855, 0.1441, 0.6317], ["O", 0.3591, 0.3479, 0.8006], ["O", 0.3827, 0.9779, 0.7996], ["Ti", 0.2039, 0.7968, 0.6913], ["O", 0.123, 0.6217, 0.4548], ["O", 0.9748, 0.149, 0.6423], ["O", 0.8254, 0.1449, 0.838], ["O", 0.7544, 0.2882, 0.5008], ["Ti", 0.8267, 0.5208, 0.5944], ["O", 0.5935, 0.6623, 0.6877], ["O", 0.3551, 0.4908, 0.8765], ["O", 0.1268, 0.6407, 0.9863], ["O", 0.2433, 0.387, 0.5576], ["Ti", 0.4753, 0.0803, 0.7599], ["O", 0.685, 0.4719, 0.6268], ["O", 0.6012, 0.0102, 0.8013], ["Ti", 0.4989, 0.9515, 0.8479], ["Ti", 0.6698, 0.161, 0.8305], ["Al", 0.693, 0.253, 0.7247], ["O", 0.1933, 0.2575, 0.9138], ["O", 0.9148, 0.6251, 0.637], ["O", 0.662, 0.4094, 0.714], ["O", 0.9931, 0.8014, 0.8832], ["O", 0.1, 0.2093, 0.7287], ["Ti", 0.0244, 0.3112, 0.6428], ["Al", 0.9844, 0.4464, 0.833], ["O", 0.86, 0.6726, 0.7149], ["Ti", 0.2058, 0.108, 0.8843], ["N", 0.6043, 0.1361, 0.472], ["Ti", 0.5359, 0.8046, 0.7197], ["O", 0.7396, 0.4472, 0.9455], ["O", 0.8126, 0.9857, 0.9414], ["N", 0.4882, 0.3373, 0.5543], ["Al", 0.9869, 0.138, 0.836], ["O", 0.6929, 0.864, 0.7036], ["O", 0.4571, 0.415, 0.6345], ["O", 0.9632, 0.9778, 0.7078], ["O", 0.4146, 0.488, 0.7128], ["O", 0.1015, 0.5585, 0.8391], ["Ti", 0.4247, 0.6313, 0.8989], ["N", 0.0454, 0.0546, 0.8869], ["N", 0.0149, 0.737, 0.7914], ["O", 0.1239, 0.1151, 0.9927], ["O", 0.2432, 0.014, 0.553], ["O", 0.9468, 0.5095, 0.775], ["O", 0.8933, 0.6768, 0.5611], ["O", 0.197, 0.8552, 0.824], ["N", 0.8559, 0.2347, 0.7399], ["O", 0.987, 0.4271, 0.6882], ["Al", 0.3256, 0.9065, 0.5176], ["O", 0.2447, 0.7987, 0.4891], ["O", 0.3043, 0.7932, 0.6396], ["Ti", 0.1117, 0.7273, 0.8558], ["O", 0.5066, 0.9306, 0.6253], ["O", 0.362, 0.7678, 0.7176], ["N", 0.5986, 0.0703, 0.8778], ["N", 0.1985, 0.004, 0.658], ["O", 0.4484, 0.7583, 0.9496], ["O", 0.2993, 0.2788, 0.4807], ["O", 0.0666, 0.8005, 0.6544], ["Al", 0.9842, 0.5927, 0.6886], ["O", 0.1902, 0.8899, 0.7433], ["Ti", 0.0693, 0.3634, 0.545], ["O", 0.4501, 0.6256, 0.5884], ["Ti", 0.322, 0.9706, 0.6155], ["O", 0.3115, 0.5082, 0.9547], ["O", 0.2779, 0.6493, 0.7863], ["O", 0.2599, 0.9236, 0.9689], ["Ti", 0.327, 0.3515, 0.922], ["N", 0.0325, 0.294, 0.8093], ["O", 0.5113, 0.7779, 0.7774], ["Al", 0.8739, 0.6632, 0.7735], ["O", 0.9958, 0.847, 0.9658], ["O", 0.6163, 0.6307, 0.4565], ["N", 0.9612, 0.4007, 0.5917], ["O", 0.137, 0.1227, 0.453], ["O", 0.0018, 0.9751, 0.4927], ["O", 0.6861, 0.7257, 0.6111], ["N", 0.4183, 0.2669, 0.9618], ["Ti", 0.3501, 0.3098, 0.6086], ["Ti", 0.491, 0.4126, 0.8443], ["Ti", 0.5605, 0.4826, 0.5816], ["Ti", 0.7664, 0.7598, 0.6686], ["Ti", 0.2125, 0.2663, 0.7831], ["O", 0.4876, 0.9761, 0.7167], ["O", 0.1795, 0.4391, 0.7608], ["O", 0.2164, 0.1522, 0.8267], ["Ti", 0.0086, 0.7502, 0.599], ["O", 0.4328, 0.9704, 0.4855], ["O", 0.739, 0.6756, 0.8023], ["O", 0.0184, 0.4382, 0.4944], ["O", 0.3698, 0.8326, 0.5658], ["O", 0.0502, 0.1982, 0.5446], ["Ti", 0.2491, 0.1601, 0.6808], ["N", 0.643, 0.1325, 0.5814], ["O", 0.429, 0.5032, 0.4879], ["O", 0.148, 0.6747, 0.5816], ["O", 0.2674, 0.7328, 0.8951], ["N", 0.6026, 0.1138, 0.9713], ["O", 0.3312, 0.1727, 0.737], ["O", 0.0231, 0.9245, 0.5827], ["Al", 0.9569, 0.9312, 0.9186], ["Ti", 0.0744, 0.0342, 0.5418], ["Al", 0.7217, 0.4515, 0.8883], ["O", 0.8633, 0.4661, 0.866], ["Ti", 0.5874, 0.6599, 0.8217], ["Al", 0.1168, 0.5964, 0.7757], ["N", 0.1977, 0.2961, 0.643]]}, "structure_after_r2scan": {"lattice_angstrom": [[10.88, 0.0, 0.0], [0.0, 10.88, 0.0], [0.0, 0.0, 30.638]], "sites_fractional": [["Si", 0.0287, 0.027, 0.443], ["Si", 0.2416, 0.228, 0.4377], ["Si", 0.0331, 0.5084, 0.4462], ["Si", 0.2181, 0.7365, 0.4431], ["Si", 0.5167, 0.0286, 0.448], ["Si", 0.7186, 0.2374, 0.4512], ["Si", 0.5136, 0.5391, 0.4456], ["Si", 0.7349, 0.7251, 0.436], ["Si", 0.1307, 0.3736, 0.3978], ["Si", 0.3823, 0.1193, 0.3968], ["Si", 0.1175, 0.8761, 0.398], ["Si", 0.3738, 0.6393, 0.4001], ["Si", 0.6194, 0.3806, 0.4043], ["Si", 0.8699, 0.1328, 0.4058], ["Si", 0.6255, 0.8838, 0.4021], ["Si", 0.8789, 0.6082, 0.3994], ["Si", 0.9964, 0.2506, 0.3564], ["Si", 0.2503, 0.997, 0.3544], ["Si", 0.9953, 0.7461, 0.355], ["Si", 0.2552, 0.504, 0.3553], ["Si", 0.5021, 0.2542, 0.3555], ["Si", 0.7539, 0.0037, 0.357], ["Si", 0.5022, 0.7581, 0.3555], ["Si", 0.747, 0.493, 0.3554], ["Si", 0.125, 0.125, 0.3107], ["Si", 0.375, 0.375, 0.3107], ["Si", 0.125, 0.625, 0.3107], ["Si", 0.375, 0.875, 0.3107], ["Si", 0.625, 0.125, 0.3107], ["Si", 0.875, 0.375, 0.3107], ["Si", 0.625, 0.625, 0.3107], ["Si", 0.875, 0.875, 0.3107], ["Si", 0.0, 0.0, 0.2663], ["Si", 0.25, 0.25, 0.2663], ["Si", 0.0, 0.5, 0.2663], ["Si", 0.25, 0.75, 0.2663], ["Si", 0.5, 0.0, 0.2663], ["Si", 0.75, 0.25, 0.2663], ["Si", 0.5, 0.5, 0.2663], ["Si", 0.75, 0.75, 0.2663], ["Si", 0.125, 0.375, 0.2219], ["Si", 0.375, 0.125, 0.2219], ["Si", 0.125, 0.875, 0.2219], ["Si", 0.375, 0.625, 0.2219], ["Si", 0.625, 0.375, 0.2219], ["Si", 0.875, 0.125, 0.2219], ["Si", 0.625, 0.875, 0.2219], ["Si", 0.875, 0.625, 0.2219], ["Si", 0.0, 0.25, 0.1776], ["Si", 0.25, 0.0, 0.1776], ["Si", 0.0, 0.75, 0.1776], ["Si", 0.25, 0.5, 0.1776], ["Si", 0.5, 0.25, 0.1776], ["Si", 0.75, 0.0, 0.1776], ["Si", 0.5, 0.75, 0.1776], ["Si", 0.75, 0.5, 0.1776], ["Si", 0.125, 0.125, 0.1332], ["Si", 0.375, 0.375, 0.1332], ["Si", 0.125, 0.625, 0.1332], ["Si", 0.375, 0.875, 0.1332], ["Si", 0.625, 0.125, 0.1332], ["Si", 0.875, 0.375, 0.1332], ["Si", 0.625, 0.625, 0.1332], ["Si", 0.875, 0.875, 0.1332], ["Si", 0.9924, 0.0029, 0.0896], ["Si", 0.2542, 0.2484, 0.0882], ["Si", 0.9979, 0.5009, 0.0858], ["Si", 0.253, 0.7503, 0.0924], ["Si", 0.5069, 0.9906, 0.088], ["Si", 0.7494, 0.2521, 0.0882], ["Si", 0.5011, 0.4954, 0.0887], ["Si", 0.7535, 0.7482, 0.0846], ["Si", 0.1398, 0.3871, 0.0415], ["Si", 0.3759, 0.1124, 0.0469], ["Si", 0.1199, 0.8692, 0.0527], ["Si", 0.3805, 0.6331, 0.048], ["Si", 0.6215, 0.3689, 0.0425], ["Si", 0.8603, 0.1206, 0.0411], ["Si", 0.636, 0.8794, 0.0367], ["Si", 0.8728, 0.6191, 0.0366], ["Si", 0.0357, 0.2164, 0.0166], ["Si", 0.2226, 0.0039, 0.0078], ["Si", 0.028, 0.7409, 0.0021], ["Si", 0.2442, 0.5458, 0.9992], ["Si", 0.5155, 0.2144, 0.0028], ["Si", 0.7313, 0.0238, 0.9841], ["Si", 0.5194, 0.728, 0.9998], ["Si", 0.7161, 0.5086, 0.9938], ["N", 0.5082, 0.5291, 0.7994], ["O", 0.8651, 0.8731, 0.6393], ["Al", 0.3394, 0.8585, 0.925], ["O", 0.1252, 0.6399, 0.7135], ["Ti", 0.5467, 0.7915, 0.5923], ["Al", 0.303, 0.7048, 0.5917], ["O", 0.6478, 0.1699, 0.6777], ["O", 0.5052, 0.7853, 0.864], ["O", 0.814, 0.7624, 0.4796], ["O", 0.0068, 0.0297, 0.7914], ["Al", 0.3655, 0.3872, 0.5162], ["Ti", 0.9798, 0.3417, 0.7504], ["Ti", 0.7435, 0.6928, 0.5275], ["O", 0.6279, 0.8068, 0.5423], ["O", 0.6135, 0.6183, 0.9849], ["Ti", 0.4932, 0.1336, 0.9175], ["O", 0.5975, 0.2101, 0.7691], ["Ti", 0.3261, 0.8162, 0.7801], ["Ti", 0.5653, 0.4905, 0.6852], ["Ti", 0.6193, 0.2213, 0.5308], ["N", 0.3782, 0.0049, 0.8957], ["Ti", 0.0005, 0.9829, 0.652], ["O", 0.648, 0.3299, 0.8553], ["Al", 0.0772, 0.8862, 0.7862], ["Al", 0.9714, 0.1043, 0.7416], ["Ti", 0.3627, 0.4922, 0.7685], ["O", 0.4281, 0.2643, 0.8805], ["Ti", 0.5719, 0.1039, 0.6315], ["N", 0.5745, 0.5511, 0.8811], ["N", 0.7019, 0.5326, 0.5498], ["N", 0.3891, 0.1501, 0.6321], ["O", 0.3637, 0.3437, 0.8011], ["O", 0.3856, 0.9742, 0.8003], ["Ti", 0.2077, 0.7857, 0.6928], ["O", 0.1263, 0.6225, 0.4558], ["O", 0.9789, 0.1531, 0.6436], ["O", 0.83, 0.1416, 0.8389], ["O", 0.7541, 0.2911, 0.5006], ["Ti", 0.826, 0.5244, 0.5956], ["O", 0.5957, 0.6538, 0.6977], ["O", 0.3493, 0.4838, 0.8766], ["O", 0.1336, 0.6395, 0.9853], ["O", 0.2449, 0.3939, 0.5579], ["Ti", 0.4773, 0.0789, 0.7608], ["O", 0.6866, 0.4768, 0.6287], ["O", 0.6041, 0.0119, 0.8022], ["Ti", 0.5037, 0.9521, 0.8493], ["Ti", 0.6748, 0.1605, 0.8304], ["Al", 0.6965, 0.2487, 0.7247], ["O", 0.1939, 0.2531, 0.9142], ["O", 0.9174, 0.6286, 0.6389], ["O", 0.6691, 0.4061, 0.7155], ["O", 0.9916, 0.7998, 0.8832], ["O", 0.1006, 0.2104, 0.7312], ["Ti", 0.0281, 0.3144, 0.6437], ["Al", 0.9849, 0.4424, 0.8352], ["O", 0.8639, 0.6696, 0.7183], ["Ti", 0.2096, 0.1033, 0.8861], ["N", 0.6046, 0.1412, 0.4709], ["Ti", 0.5415, 0.8012, 0.7235], ["O", 0.7411, 0.4434, 0.9475], ["O", 0.8148, 0.9853, 0.9427], ["N", 0.4887, 0.3405, 0.5549], ["Al", 0.9916, 0.1345, 0.8375], ["O", 0.6988, 0.8636, 0.7088], ["O", 0.4604, 0.4161, 0.6354], ["O", 0.9688, 0.9774, 0.7084], ["O", 0.4176, 0.4754, 0.7144], ["O", 0.1024, 0.5546, 0.841], ["Ti", 0.4093, 0.6154, 0.9057], ["N", 0.0499, 0.0496, 0.888], ["N", 0.018, 0.7326, 0.7936], ["O", 0.1229, 0.1151, 0.994], ["O", 0.2454, 0.0138, 0.5536], ["O", 0.9491, 0.5061, 0.7774], ["O", 0.879, 0.6848, 0.5639], ["O", 0.1987, 0.8533, 0.8251], ["N", 0.859, 0.2303, 0.7411], ["O", 0.9869, 0.4253, 0.6899], ["Al", 0.3288, 0.908, 0.5178], ["O", 0.2474, 0.8021, 0.489], ["O", 0.3066, 0.7948, 0.6399], ["Ti", 0.1074, 0.725, 0.855], ["O", 0.5071, 0.9384, 0.6232], ["O", 0.3669, 0.7679, 0.7185], ["N", 0.6054, 0.0738, 0.8786], ["N", 0.201, 0.0122, 0.656], ["O", 0.4469, 0.7581, 0.953], ["O", 0.3017, 0.284, 0.4811], ["O", 0.0737, 0.8051, 0.6551], ["Al", 0.9829, 0.5892, 0.6902], ["O", 0.19, 0.8818, 0.7436], ["Ti", 0.0713, 0.3682, 0.5451], ["O", 0.4516, 0.6274, 0.5889], ["Ti", 0.3229, 0.9722, 0.6151], ["O", 0.3245, 0.5138, 0.9546], ["O", 0.278, 0.6473, 0.7864], ["O", 0.2505, 0.9312, 0.9635], ["Ti", 0.3292, 0.3456, 0.9228], ["N", 0.0344, 0.2913, 0.8115], ["O", 0.51, 0.7749, 0.7805], ["Al", 0.8741, 0.659, 0.7769], ["O", 0.9942, 0.838, 0.9654], ["O", 0.6289, 0.6343, 0.4608], ["N", 0.9664, 0.4069, 0.5928], ["O", 0.1396, 0.1256, 0.4544], ["O", 0.0043, 0.9782, 0.4935], ["O", 0.6694, 0.7332, 0.6244], ["N", 0.4205, 0.2661, 0.9628], ["Ti", 0.3523, 0.3144, 0.6086], ["Ti", 0.4935, 0.4125, 0.8458], ["Ti", 0.5606, 0.4849, 0.583], ["Ti", 0.7743, 0.7648, 0.6725], ["Ti", 0.2147, 0.2643, 0.7846], ["O", 0.4921, 0.9749, 0.7181], ["O", 0.1812, 0.4361, 0.7632], ["O", 0.2183, 0.1497, 0.8283], ["Ti", 0.0052, 0.7562, 0.6009], ["O", 0.4418, 0.9707, 0.4881], ["O", 0.7404, 0.6741, 0.8067], ["O", 0.0168, 0.4416, 0.4947], ["O", 0.3746, 0.8326, 0.5657], ["O", 0.0554, 0.2018, 0.5468], ["Ti", 0.2586, 0.1631, 0.6799], ["N", 0.6462, 0.1357, 0.5799], ["O", 0.436, 0.5086, 0.4894], ["O", 0.1455, 0.6819, 0.5828], ["O", 0.2772, 0.7277, 0.8954], ["N", 0.6047, 0.1129, 0.9724], ["O", 0.3316, 0.171, 0.7373], ["O", 0.0226, 0.9296, 0.5838], ["Al", 0.9573, 0.9283, 0.92], ["Ti", 0.0759, 0.0372, 0.5423], ["Al", 0.7212, 0.4488, 0.8906], ["O", 0.8623, 0.4646, 0.8674], ["Ti", 0.5886, 0.6604, 0.8275], ["Al", 0.119, 0.5905, 0.7774], ["N", 0.2014, 0.3016, 0.6442]]}, "definitions": "The barrier for holes is the channel's valence edge less the insulator's, and that for electrons is the insulator's conduction edge less the channel's. By our own rule, the glass's valence edge passes over one filled level for every 20 anions, which in oxides usually puts it 0.2 to 0.7 eV under the highest, and with nitrogen can put it further. Its conduction edge passes over up to as many empty levels that are spread over fewer than ten atoms.", "notes_on_the_results": {"why_null": "Most of this design's stacks have no gap, so charge can cross their interfaces and pin the line-up. The mean barriers are left null, as are those of each stack with no gap."}, "run_times": ["r²SCAN and HSE06 on the channel's crystal in our DFT code (8 atoms): 26 s on 16 vCPUs (Intel Xeon).", "melt, quench and vibrations of the glass with PET-MAD, 6 runs (110 atoms): 1,560 to 2,005 s each on 4 vCPUs (AMD EPYC).", "r²SCAN relaxation of the glass in our DFT code, 6 runs (110 atoms): 157 to 852 s each on 16 vCPUs (AMD EPYC).", "levels of the glass in our DFT code, once with HSE06 and twice with dielectric-dependent PBE0, 6 runs (110 atoms): 272 to 704 s each on 16 vCPUs (AMD EPYC, Intel Xeon).", "melt and quench of the insulator on the channel with PET-MAD, 10 runs (226 atoms): 1,155 to 1,613 s each on 16 vCPUs (AMD EPYC).", "r²SCAN relaxation of the stack in our DFT code, 10 runs (226 atoms): 199 to 655 s each on 16 vCPUs (AMD EPYC, Intel Xeon)."]}